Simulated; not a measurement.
{"property": "adsorption energy", "adsorbate": "SiH3(NiPr2)", "adsorbate_name": "(diisopropylamino)silane", "adsorbate_formula": "C6H17NSi", "surface": "bare Cu₂O(111)", "series": ["Adsorption of the monoaminosilanes on bare Cu₂O(111), changing the amino group", "Adsorption of SiH3(NiPr2) on bare oxides, changing the oxide"], "definition": "The energy of the slab with one adsorbate, less those of the relaxed clean slab and the free adsorbate, so that a negative one means binding. It has no zero-point, thermal or spin–orbit term.", "method": "Plane-wave PAW DFT, with a dipole correction and Gaussian smearing of 0.01 eV, extrapolated to none. r²SCAN+rVV10 relaxed the slabs at a cutoff of 570 eV with the Γ point. rev-vdW-DF2, RPBE-D3, HSE06-D3 and ωB97M-V are self-consistent single points on those structures, at 510 eV (570 for ωB97M-V). D3 is the dftd3 library's, with zero damping for RPBE and Becke–Johnson damping for HSE06. The free adsorbate is in a box, at Γ, relaxed from a conformer that the learned potential OrbMol chose. The DFT code's cutoffs are the middle of a smooth edge, and its single points have its search for lower electronic states. The slab's runs have no spin, and that with the adsorbate was tested for a magnetic state.", "slab": "The slab was cut from the bulk crystal, with 4 trilayers, of which the lowest 2 are held. Its back is bare and relaxed. Its cell has 32 O and 64 Cu, and one adsorbate on one side, which is 0.81 per nm².", "search": "The learned potential PET-MAD with D3 and another learned potential proposed poses from 240 starts and 48 further moves. DFT took a few steps in 13 trials, and went on to relax 7. The search was for the whole molecule, and didn't look for its reactions, whose products may lie much lower. Starts were put in contact, so a barrier may lie between the gas and a structure here.", "known_errors": "Against 25 measured energies of small molecules on bare MgO, TiO₂ and ZnO, r²SCAN+rVV10 passed our check. It missed them by 0.12 eV on average (20% of their mean), always binding too strongly, and changes between like cases by 0.08 eV (23%). The other methods' errors in the energies were 9% in rev-vdW-DF2, 17% in RPBE-D3, 24% in HSE06-D3 and 19% in ωB97M-V. None of those adsorbates had Si, so this case counts as unchecked. In 76 adsorptions of molecules on silicon and, less often, its oxide and nitride, mostly weak ones, the mean differences from our values corrected to CCSD(T) were 8% (0.05 eV) for r²SCAN+rVV10, 10% for rev-vdW-DF2, 12% for ωB97M-V, 15% for RPBE-D3 and 17% for HSE06-D3. In 70 random cases, two searches that were at least as thorough as this one differed by over 0.05 eV in five (by up to 1.2 eV, or about 50%), and in a sixth only one of them found a minimum with the molecule whole. So a lower structure is missed in a few per cent or more. In 25 cases, 1.3 to 2 times the area moved the energy by 0.02 eV on average (1%), and 0.19 at most. In 27 cases on nine crystalline faces, a slab half as thick again moved it by 0.01 eV on average (1%) and 0.08 at most, but on rutile TiO₂(110) the thickness moved it by up to 0.3 eV (12%).", "notes": ["This is the stoichiometric face, whose singly bonded Cu have sunk sideways, 1.6 Å from their sites, and move easily. A face without them may be more stable, and wasn't tried.", "Relaxed again without the adsorbate, the slab ended 0.11 eV below its first form in r²SCAN+rVV10, and the energies count from that lower one. The search was then made again on the lowered slab, and its counts are of that second one."], "adsorption_energy_eV": {"r²SCAN+rVV10": -1.4, "rev-vdW-DF2": -1.14, "RPBE-D3": -1.54, "HSE06-D3": -1.58, "ωB97M-V": -1.36}, "agreement": "The 5 functionals agree on the sign. They span 0.44 eV, or 31% of r²SCAN+rVV10's value.", "lower_product_from_another_start": {"about": "So in r²SCAN+rVV10 the whole adsorbate is at best metastable. The barrier to this wasn't calculated and may be high, and other products may lie lower.", "binding": "It is split into C6H16NSi (bonded to the surface's Cu and O) and H (bonded to the surface's Cu). Within the adsorbate 1 Si–H bond opened. Within the slab 1 Cu–O bond opened.", "energy_from_the_same_zero_eV": {"r²SCAN+rVV10": -2.63, "rev-vdW-DF2": -2.15, "RPBE-D3": -2.55, "HSE06-D3": -2.92, "ωB97M-V": -2.88}}, "log10_of_the_desorption_rate_per_s": {"about": "Only an estimate, which takes the binding energy for the barrier. Its prefactor of 1e16 per second is assumed, and could be off by two or three powers of ten. Each 0.1 eV of error in the energy is about another, and r²SCAN+rVV10 mostly binds too strongly, so the true rate is probably higher, and may lie outside the range. A reaction may come first.", "150 °C": {"r²SCAN+rVV10": -1, "range_over_the_functionals": [-3, 2]}, "300 °C": {"r²SCAN+rVV10": 4, "range_over_the_functionals": [2, 6]}}, "in_r²SCAN+rVV10": {"geometry": {"about": "A bond here is a distance within 0.4 Å of the sum of two covalent radii, or 0.3 Å with H.", "binding": "1 of its H is bonded to 1 Cu of the surface; its Si is bonded to 1 Cu of the surface.", "bonds_to_the_surface": {"adsorbate H (which had bonds to 1 Si) to surface Cu (which had bonds to 1 O)": {"ang": [1.54], "bond_index_ICOBI": [0.24]}, "adsorbate Si (which had bonds to 3 H and 1 N) to surface Cu (which had bonds to 1 O)": {"ang": [2.56], "bond_index_ICOBI": [0.16]}}, "height_of_its_lowest_Si_over_the_outermost_O_ang": 1.89, "its_most_changed_bonds_free_and_adsorbed_ang": {"Si–H": [[1.495, 1.609], [1.484, 1.478], [1.485, 1.484]], "Si–N": [[1.715, 1.696]]}, "largest_move_in_the_slab_but_for_H_ang": {"Cu": 0.6}, "shortest_distance_to_its_periodic_images_ang": 5.92}, "parts_of_the_energy_eV": {"straining_the_slab": 0.24, "straining_the_adsorbate": 0.23, "between_its_periodic_images_without_the_slab": -0.01, "joining_the_two_in_those_shapes": -1.86}, "rVV10's_term_within_the_whole_eV": -0.51, "bader_charges_e": {"net_on_the_adsorbate's_atoms": 0.1, "at_its_closest_bonds_before_and_after": {"adsorbate H (which had bonds to 1 Si)": [-0.71, -0.6], "adsorbate Si (which had bonds to 3 H and 1 N)": [2.9, 2.84], "surface Cu (which had bonds to 1 O)": [0.33, 0.44]}}, "dipole_of_the_free_adsorbate_debye": 1.41, "shift_of_the_vacuum_level_on_adsorption_eV": -0.77, "other_relaxed_structures": [{"binding": "Its N is bonded to 1 Cu of the surface.", "closest_bonds": ["adsorbate N (which had bonds to 2 C and 1 Si) to surface Cu (which had bonds to 1 O), 2.03 Å"], "energy_from_the_same_zero_eV": -1.38}, {"binding": "1 of its H is bonded to 1 Cu of the surface.", "closest_bonds": ["adsorbate H (which had bonds to 1 Si) to surface Cu (which had bonds to 1 O), 1.60 Å"], "energy_from_the_same_zero_eV": -1.28}], "structure": {"about": "In Å, from the slab's nearest atom, with z along the outward normal.", "cell_ang": [[11.965, 0.0, 0.0], [-5.982, 10.362, 0.0], [0.0, 0.0, 30.0]], "adsorbate": ["Si -0.64 -0.28 2.46", "H 0.52 0.18 1.44", "H -0.77 1.00 3.18", "H -1.90 -0.70 1.80", "C -1.22 -3.55 4.29", "C -0.39 -2.95 3.16", "C 0.83 -3.81 2.85", "N -0.05 -1.54 3.44", "C 0.95 -1.28 4.49", "C 2.16 -0.53 3.94", "C 0.34 -0.55 5.69", "H -0.64 -3.59 5.22", "H -2.12 -2.97 4.46", "H -1.50 -4.58 4.04", "H -1.02 -2.93 2.26", "H 1.44 -3.99 3.73", "H 1.47 -3.33 2.09", "H 0.51 -4.78 2.47", "H 1.30 -2.26 4.84", "H 1.89 0.48 3.62", "H 2.58 -1.05 3.07", "H 2.94 -0.43 4.70", "H -0.51 -1.10 6.08", "H 1.08 -0.44 6.49", "H 0.00 0.45 5.41"], "nearest_atoms_of_the_slab": ["Cu 0.00 0.00 0.00", "Cu 1.21 -2.37 -0.20", "Cu -2.08 -2.84 -0.10", "Cu -0.33 -5.15 -0.02", "O 2.72 -1.60 0.46", "O -3.66 -2.31 0.58", "Cu 2.68 0.10 -0.16", "Cu -3.83 -0.64 -0.10", "Cu 0.87 2.47 -0.15", "O -0.34 -3.35 -0.45", "O -0.29 -6.83 0.63", "O -0.73 2.90 0.60", "O 2.62 1.93 -0.45", "Cu -2.21 2.09 0.00", "Cu 3.97 -2.75 -0.10", "O -0.70 -0.07 -1.74", "O -3.74 1.17 -0.47", "Cu -2.73 -5.20 -0.33", "Cu 2.61 -6.22 -0.47"]}}, "orbital_levels_from_the_vacuum_eV": {"about": "A thin slab's edges differ from a thick crystal's, and may be those of either face. An empty level within 1.2 eV of the vacuum is left out.", "r²SCAN+rVV10": {"free_adsorbate": {"highest_filled": -5.15}, "clean_slab_on_the_mesh": {"highest_filled": -5.04, "lowest_empty": -4.18}, "with_the_adsorbate_on_the_mesh": {"highest_filled": -4.27, "lowest_empty": -3.36, "shares_of_those_on_the_adsorbate": [0.0, 0.01]}}, "HSE06": {"free_adsorbate": {"highest_filled": -5.83}, "clean_slab_on_the_mesh": {"highest_filled": -5.63, "lowest_empty": -3.61}, "with_the_adsorbate_on_the_mesh": {"highest_filled": -4.93, "lowest_empty": -2.86, "shares_of_those_on_the_adsorbate": [0.01, 0.01]}}}, "runs_below": "They are those on the slab with its adsorbate, and any that ran out of memory. The references' had like inputs, and are left out with their warnings. The first steps were stopped after six on purpose, which the DFT code can call a failure.", "run_times": ["relaxations with a learned potential, and not DFT, 2 runs (121 atoms): 52 to 59 s each on one shared H100.", "search for poses with the learned potential PET-MAD-S 1.6.0 and D3, 2 runs (121 atoms): 1,172 to 1,864 s each on 16 vCPUs (Intel Xeon).", "r²SCAN+rVV10 first steps from several poses in the DFT code, 8 runs (121 atoms): 320 to 1,778 s each on 8 vCPUs (AMD EPYC, Intel Xeon).", "r²SCAN+rVV10 relaxation, 12 runs (121 atoms): 207 to 1,126 s each on 8 vCPUs (AMD EPYC, Intel Xeon).", "run in the DFT code that needed more memory, 6 runs: 220 to 2,141 s each on 8 vCPUs (AMD EPYC, Intel Xeon).", "r²SCAN+rVV10 single point, 4 runs (121 atoms): 156 to 569 s each on 16 vCPUs (AMD EPYC, Intel Xeon).", "r²SCAN+rVV10 single point, 2 runs (121 atoms): 242 to 883 s each on 8 vCPUs (AMD EPYC, Intel Xeon).", "rev-vdW-DF2 and RPBE single points, 2 runs (121 atoms): 224 to 231 s each on 8 vCPUs (Intel Xeon).", "HSE06 single point, 2 runs (121 atoms): 603 to 1,210 s each on 8 vCPUs (AMD EPYC, Intel Xeon).", "ωB97M-V single point, 2 runs (121 atoms): 1,345 to 2,546 s each on 16 vCPUs (AMD EPYC, Intel Xeon)."]}